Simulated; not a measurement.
{"film": "amorphous In–Zn oxide (In:Zn = 2:1)", "defect": "an oxygen vacancy", "method": "Plane-wave PAW DFT in VASP 6.6.1, with the potentials In_d, Ga_d_GW, Zn, O and H, at 450 eV, in a periodic amorphous cell of about 72 metal atoms, made self-consistent at the one k-point (¼, ¼, ¼). Each run begins with a rough one in PBEsol, which in a charged cell gives a BRMIX warning, as it starts from neutral atoms. Every run is a single point at a structure that r²SCAN relaxed in our DFT code, in a cell that a learned potential had quenched. A defect's structure is a minimum from a search about one site. It needn't be the lowest there, nor its charge the stable one. The cell has one defect for about 100 O, and a uniform background cancels any charge. Its O are matched to the perfect film's by the least movement, which also names any vacant site, and a distance from the defect is from the nearest of that site and its H. r²SCAN and LAK are meta-GGAs, and HSE06 is a screened hybrid. A shift is a core electron's binding energy, as XPS sees it, less its element's mean in the perfect cell. An initial-state shift has no hole, and is that of the depth of r²SCAN's 1s level, for the metals too. A shift with the hole comes from the cost in total energy of taking an electron from one atom's O 1s, In 3d, Ga 2p or Zn 2p shell and out of the cell, while the valence electrons relax, without spin, and the atoms and the other core electrons are held. That cost less the 1s level's depth is set against its mean over eight O, or two atoms of that metal, drawn at random from the perfect cell, and the difference is added to the initial-state shift. A defect's cell is aligned with the perfect one on the levels of the half of the atoms that lie furthest from the defect. The atoms described are any hydroxyl's O, the nearest metal to any H on metal and, where electrons are trapped, the nearby metal or pair of metals whose spheres gain most s electrons in r²SCAN. Beside an H, those must also match the metals that hold the electrons in our DFT code. If that leaves no O or no metal, the most changed one is added, which is that within 4 Å whose 1s level the defect moves most, up or down. In, Ga and Zn count as bonded to O within 2.65, 2.35 and 2.5 Å, and to H within 2.45, 2.2 and 2.25, and H to O within 1.3.", "film's_making": "The film is modelled by 8 cubic, periodic and stoichiometric cells of 168 atoms, with no surface and no hydrogen of their own. A learned potential cooled each from a melt, at 30 K/ps from 1,900 to 700 K, at no pressure. Most compositions were cooled more slowly, but those like this one then tend to crystallise. r²SCAN relaxed the cells to zero pressure, though a cube keeps a shear stress of about 1 GPa, and aged them: it put a vacancy (neutral, and +2) or a proton at each O, or a hydride beside each metal atom, relaxed, undid that and relaxed again, and kept any form that was over 0.04 eV lower with no O–O or metal–metal bond. A wider search can still find lower ones. A sputtered or ALD film isn't made so, and its structure may differ.", "known_errors": "An initial-state shift can have the wrong sign beside a defect: in our first 450 or so defects, r²SCAN's hole added 0.4 to 1.0 eV at a hydroxyl, and took 0.3 to 1.0 eV from a metal with trapped electrons, 0.2 ± 0.1 from a hydride's metal and 0.1 ± 0.2 from an O beside a vacancy. Beside a charged defect that was alone, with no free carriers, the shifts would be roughly 0.2 eV higher for each positive charge and lower for each negative one, which can be 100% of them, and that isn't added. The few drawn atoms leave the zero of the shifts with a hole unsure by about 0.04 eV, or 8% of a shift of 0.5 eV. In five defects' cells, a cutoff of 600 eV or four k-points moved r²SCAN's shifts by at most 0.01 eV, or 2% of their mean size. Between gases, such shifts were within about 5% of those of PySCF with all electrons, though each metal had only two or three gases. No larger cell was tried, and no second code has repeated a film.", "lab_check": "Against hydroxyls' measured O 1s shifts in eight crystalline hydroxides and oxyhydroxides, r²SCAN's were 14% (0.16 eV) off on average, mostly too small, which passes our bar of 25%. LAK's and HSE06's were 12% off. In amorphous InGaZnO₄, ZnGa₂O₄ and ZnAl₂O₄, seven separations of O 1s from a metal's line, less the same in that metal's own oxide, were 92% (0.23 eV) off in r²SCAN, which misses that bar, though the sources themselves scatter by 0.1 to 0.3 eV. The shifts of metal–metal bonds in GaSe and InSe had the right sign and were 33% too small, but are too few for a test. No shift at a vacancy or a hydride was checked.", "series": "XPS shifts: oxygen vacancies in amorphous In–Zn oxide (In:Zn = 2:1)", "cell": {"name": "cell 2, site 128", "atoms_with_no_defect": "In48 Zn24 O96", "side_Å": 13.0, "film's_density_g/cm³": 6.48}, "charge": "0", "metals_about_the_vacant_site_in_the_perfect_film": "In3", "atoms_within_4_Å_of_the_defect_or_described_below,_by_their_numbers_in_this_cell,_xyz_in_Å": "the vacant site: 0.00 0.00 0.00; In 22: 0.25 -1.23 -0.64; In 20: 1.13 1.07 1.46; In 17: -1.92 0.86 -1.05; O 100: -1.17 -0.68 -2.38; O 146: 2.02 2.00 -0.23; O 147: -0.67 1.37 2.49; O 125: 1.56 -0.69 -2.38; O 159: -2.85 -0.62 0.47; O 128: -0.46 2.07 -2.22; O 96: -1.04 -2.92 -0.68; In 15: -1.99 -0.30 2.57; O 124: -0.31 -1.77 2.75; O 151: 1.43 -2.94 0.41; In 41: 2.97 0.51 -1.44; Zn 57: 1.57 -2.02 2.20; O 127: 2.48 -0.30 2.29; Zn 59: 0.43 3.25 -0.97; In 46: 0.21 0.57 -3.64; O 164: -3.02 2.19 0.14; O 134: -0.42 3.76 0.64; O 81: 3.71 -0.97 -0.30", "about_this_form": ["In r²SCAN this form's highest filled level lies 0.3 to 0.7 eV under the conduction edge. "], "atoms": [{"line": "O 1s of atom 151", "is": "the most changed O within 4 Å", "neighbours_(and_how_many_O_each_metal_has)": "Zn at 2.01 Å (4 O), In at 2.11 Å (5 O), In at 2.20 Å (5 O), In at 2.32 Å (4 O)", "from_the_defect_Å": 3.29, "in_the_perfect_film": "Zn at 2.05 Å (4 O), In at 2.14 Å (5 O), In at 2.23 Å (6 O), In at 2.25 Å (5 O)", "moved_from_there_Å": 0.14, "initial-state_shift_in_r²SCAN_eV": 0.57, "of_which_the_change_from_the_perfect_film_eV": -0.15, "shift_with_the_hole_eV": {"r²SCAN": 0.4, "LAK": 0.42, "HSE06": 0.41}}, {"line": "In 3d of atom 22", "is": "a metal with a share of the trapped electrons", "neighbours": "O at 2.12, 2.24, 2.31 and 2.32 Å; nearest metal In at 3.04 Å", "from_the_defect_Å": 1.41, "in_the_perfect_film": "O at 2.09, 2.13, 2.14, 2.15, 2.23 and 2.57 Å; nearest metal In at 3.24 Å", "moved_from_there_Å": 0.76, "s_electrons_gained_in_r²SCAN": 0.18, "initial-state_shift_in_r²SCAN_eV": 0.66, "of_which_the_change_from_the_perfect_film_eV": 0.54, "shift_with_the_hole_eV": {"r²SCAN": -0.04, "LAK": -0.02, "HSE06": -0.07}}], "other_atoms_within_4_Å": {"columns": "the atom (and its neighbours), its distance from the defect in Å, its initial-state shift in r²SCAN, and the change in that from the perfect film, in eV", "rows": ["In 20 (4 O, was 5 O) 2.13 0.39 0.50", "In 17 (5 O, was 6 O) 2.35 0.23 0.40", "O 100 (In4) 2.73 -0.17 0.11", "O 146 (In3Zn) 2.85 0.61 0.01", "O 147 (In4) 2.92 0.27 0.11", "O 125 (In3Zn) 2.93 0.63 -0.09", "O 159 (In4) 2.95 0.34 0.12", "O 128 (In3Zn) 3.07 -0.03 0.14", "O 96 (In4) 3.18 0.28 0.01", "In 15 (6 O) 3.26 -0.14 -0.13", "O 124 (InZn3) 3.28 0.32 0.09", "In 41 (4 O) 3.34 0.39 0.01", "Zn 57 (4 O) 3.37 0.07 0.05", "O 127 (In2Zn2) 3.39 0.01 0.11", "Zn 59 (4 O) 3.42 -0.15 -0.01", "In 46 (6 O) 3.69 -0.36 0.04", "O 164 (In4) 3.74 0.14 0.14", "O 134 (In2Zn) 3.84 -0.79 -0.12", "O 81 (In3) 3.85 -0.20 -0.06"]}, "initial-state_shifts_in_r²SCAN_of_the_cell's_95_O": {"mean_change_from_the_perfect_film_of_the_13_within_4_Å_eV": 0.03, "greatest_eV": {"here": 0.64, "at_the_same_sites_in_the_perfect_film": 0.72}, "number_over_+0.8_eV": {"here": 0, "at_the_same_sites_in_the_perfect_film": 0}}, "mean_seconds_for_one_hole_on_16_vCPUs,_with_the_last_two_starting_from_r²SCAN's_orbitals": {"the start in PBEsol": 404, "r²SCAN": 532, "LAK": 544, "HSE06": 2482}, "run_times": ["r²SCAN ground state, with core levels and field gradients, in VASP, 2 runs (167 to 168 atoms): 731 to 842 s each on 16 vCPUs (AMD EPYC).", "single points with a core hole in r²SCAN, then LAK, then HSE06, in VASP, 2 runs (167 atoms): 3,350 to 4,579 s each on 16 vCPUs (AMD EPYC).", "LAK ground state, with core levels and field gradients, in VASP (167 atoms): 815 s on 16 vCPUs (Intel Xeon).", "HSE06 ground state, with core levels and field gradients, in VASP (167 atoms): 2,546 s on 16 vCPUs (AMD EPYC)."]}